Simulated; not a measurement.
{"formula": "Pt3Ge2", "space_group": "Pnma", "property": "orbital make-up of the electronic states", "method": {"name": "r²SCAN, with Löwdin's projections of the states", "program": "our DFT code", "known_error": "In our tests on 61 crystals, our DFT code and VASP agreed within 0.05 eV on a centre and 1 point on a share nine times in ten, but another choice of orbitals often changes a share by 10 to 60% of itself, and typically moves a centre by 0.1 eV, or by 0.3 for an early metal's d and 0.7 for a metal's p."}, "notes": ["Our DFT code projects the states on free atoms' orbitals, made orthogonal by Löwdin's method, and our own script averages over energy, so counts and shares are approximate.", "A shell's centre is the mean energy of the middle 80% of its filled states, over all its element's atoms, and its marks are the means around their 10% and 90% points. Its count includes its share of the bonds, so a formally empty shell has one too.", "Energies are from the Fermi level, and states are counted down to −12 eV, or −17 for Ge 4s and Ge 4p. A shell may have gaps between its marks, so its centre is a mean and needn't be a level. Weight in a distant band can pull a mark far out, and the centre too.", "Densities of states are of both spins, and are converged to about 5%, except beside narrow peaks and in dips. Those at the Fermi level are averaged over about 0.1 eV, so beside a steep edge they take in its tail.", "The rest of the states lies in shells that aren't named, such as most elements' outer s, or in no orbital, as between the atoms. Most metals' empty p shells aren't projected on, so their neighbours' counts and shares take in part of that weight.", "These states are calculated without spin–orbit coupling, which would split Pt 5d."], "structure": {"cell": {"a": 12.304, "b": 7.576, "c": 6.913}, "sites": [["Pt", "4c", 0.2152, 0.25, 0.1515], ["Pt", "4c", 0.2169, 0.25, 0.5936], ["Pt", "8d", 0.0889, 0.5593, 0.1272], ["Pt", "8d", 0.0911, 0.5583, 0.6241], ["Ge", "4c", 0.0063, 0.25, 0.1271], ["Ge", "4c", 0.0088, 0.25, 0.6216], ["Ge", "8d", 0.2462, 0.0243, 0.8744]], "relaxed_in": "r²SCAN", "starting_structure": "a measured one from the Crystallography Open Database"}, "values": {"filled_shells": {"Pt 5d": {"electrons_per_atom": 9.0, "centre_eV": -3.81, "lower_mark_eV": -6.3, "upper_mark_eV": -1.6}, "Ge 4s": {"electrons_per_atom": 1.5, "centre_eV": -9.55, "lower_mark_eV": -11.5, "upper_mark_eV": -2.6}, "Ge 4p": {"electrons_per_atom": 2.7, "centre_eV": -4.74, "lower_mark_eV": -7.6, "upper_mark_eV": -1.2}}, "states_at_the_fermi_level_per_eV_per_atom": 0.3, "mean_states_per_eV_per_atom_in_ranges_from_the_fermi_level": {"−1.5 to 0 eV": 0.41, "−0.3 to 0 eV": 0.37, "0 to 0.3 eV": 0.31, "0 to 1.5 eV": 0.32}, "shares_at_the_fermi_level_percent": {"Pt 5d": 50, "Ge 4p": 31, "Ge 4s": 9, "the rest": 10}, "states_at_the_fermi_level_per_eV_per_atom_of_its_element": {"Pt 5d": 0.25, "Ge 4s": 0.064, "Ge 4p": 0.23}}, "ground_state": {"method": "r²SCAN", "program": "our DFT code", "energy_above_hull_meV_per_atom": 5, "magnetic_order": "none"}, "notes_on_the_results": {"notes": ["Within 1.5 eV of the Fermi level the density of states, per eV and atom and averaged over about 0.1 eV, is highest (0.53) at the lower end of that range. Within 1.5 eV of the Fermi level it is lowest (0.25) at +0.70 eV."]}, "run_times": {"this_property": ["Our DFT code, r²SCAN single point with density of states (40 atoms, 75 k-points, 540-point k-mesh for the density of states): 5.6 min on 16 vCPUs (AMD EPYC)."]}}